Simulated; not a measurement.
{"formula": "Hf2FeIr", "space_group": "P4/mmm", "property": "Mössbauer parameters", "of": {"nucleus": "193Ir"}, "method": {"name": "r²SCAN", "program": "dft", "known_error": "These runs use the DFT code's usual PAW data, as the ground state did."}, "notes": ["The hyperfine field rests on the calculated magnetic order, leaves out its orbital and dipolar parts, which can be as large, and isn't given as a value. It has hardly been tested at this nucleus, and may be several times off.", "Spin–orbit coupling is left out, which can move the gradients at and beside Hf and Ir. In our tests it moved some heavy elements' by next to nothing, and Bi's in Bi₂Se₃ by over half.", "The gradients are those of the magnetic state, whose order, uneven filling of the orbitals or slight distortion can give a site a gradient or an asymmetry that the structure's symmetry forbids.", "The remaining notes are on the crystal's structure and ground state.", "r²SCAN puts the magnetic metals Cr, Fe and Co too low in energy beside many of their compounds, so one that has been made can seem unstable, most of all where that element is among its competing phases.", "r²SCAN can give a metal moments that are too large, or that the real one lacks, and can choose the wrong order."], "caution": "The crystal's structure or ground state is in some doubt; see the notes after the results.", "values": {"sites": {"Ir": {"isomer_shift_mm_per_s": 1.39, "quadrupole_splitting_mm_per_s": -1.91, "Vzz_1e21_V_per_m2": -12.4, "asymmetry": 0, "Vzz_axis": "along c", "contact_hyperfine_field_T": null}}}, "structure": {"cell": {"a": 3.201, "c": 6.466}, "sites": [["Hf", "2g", 0, 0, 0.2392], ["Fe", "1c", 0.5, 0.5, 0], ["Ir", "1d", 0.5, 0.5, 0.5]], "relaxed_in": "r²SCAN", "starting_structure": "a calculated one from the Open Quantum Materials Database"}, "ground_state": {"method": "r²SCAN", "program": "dft", "energy_above_hull_meV_per_atom": 54, "magnetic_order": "ferromagnetic"}, "notes_on_the_results": {"notes": ["The parameters are for atoms at rest. Velocities are for the γ ray of 73 keV. The splitting has the sign of eQVzz, for the ground level's tabulated quadrupole moment Q of +751 mb (Stone, IAEA, INDC(NDS)-0833, 2021).", "At Ir the calculation gives a contact hyperfine field of +81.7 T, counted as positive along the crystal's net spin moment.", "By Löwdin's projections in the DFT code, Ir's d orbitals hold 7.99 electrons, and dxy + dx²−y² − (dxz + dyz)/2 − dz² is +0.03, with z along the axis of Vzz. These counts move charge from anions to cations, so they compare only between sites with like neighbours, and to about 0.03 electron. A positive imbalance makes Vzz more positive, but uneven p orbitals, which aren't counted, often outweigh it.", "The isomer shift is against Ir metal, from the density at the nucleus by a straight line that is fitted to the measured shifts of 7 sites. So few sites make the known error itself unsure, and five of them are complex ions, which we calculated in salts of our own choice.", "The remaining notes are on the crystal's structure and ground state.", "Another structure of this formula, one from the Materials Project in space group Fm-3m, lies 38 meV per atom below the crystal."]}, "run_times": {"this_property": ["r²SCAN single point with electric field gradients (4 atoms, 15,000 k-points, spin-polarised): 3.1 min on 16 vCPUs (Intel Xeon).", "r²SCAN single point with electric field gradients on a coarser k-mesh as a check (4 atoms, 5,832 k-points, spin-polarised): 5.8 min on 4 vCPUs (Intel Xeon).", "r²SCAN single point (4 atoms, 3,600 k-points, spin-polarised): 67 s on 4 vCPUs (AMD EPYC).", "Together these used 77 vCPU-minutes."]}}